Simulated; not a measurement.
{"formula": "CdO", "space_group": "Fm-3m", "property": "Seebeck coefficient against doping and temperature", "of": {"carriers": "holes"}, "method": {"name": "Boltzmann equation at a constant relaxation time, on r²SCAN's bands with spin–orbit coupling", "program": "The DFT code and BoltzTraP2 26.3.1", "known_error": "In our tests on six undoped semimetals at 300 K, it had the wrong sign in four, and missed the measured coefficients by 9 to 177 μV/K. In our tests on 18 doped crystals with gaps under 1 eV in r²SCAN, it missed 76 measured coefficients by 24 μV/K in the median, and nine in ten by under 100."}, "notes": ["BoltzTraP2 interpolated the bands from 295 k-points that symmetry leaves distinct, and misses further points near the edges by about 1 meV.", "The undoped values hang on the gap, and the coefficient above all on the assumption that electrons and holes have the same relaxation time.", "Each mass is that of one parabolic band with as many holes and the same conductivity or Seebeck coefficient. Those are of the holes alone, and count the undoped crystal's own among them.", "While one sign of carrier conducts, the coefficient depends on how the relaxation time changes with energy, and not on its length. The second set of values has scattering in proportion to the density of states, which in doped crystals missed measurements by more, nearly always falling short, and sometimes had the wrong sign.", "Doping only moves the Fermi level in the static crystal's bands, which is crude at 10²¹ per cm³. Phonon drag and polarons are left out, and whether the crystal can be so doped or so heated isn't calculated.", "The remaining notes are on the crystal's structure and ground state.", "The gap of an oxide of Zn, Cd, In or tetravalent Sn in r²SCAN is often half the real one."], "caution": "Some of these results are doubtful; see the notes after them.", "structure": {"cell": {"a": 4.706}, "sites": [["Cd", "4a", 0, 0, 0], ["O", "4b", 0.5, 0.5, 0.5]], "relaxed_in": "r²SCAN", "starting_structure": "a measured one from the Crystallography Open Database"}, "values": {"net_doping_per_cm3": [1e+18, 1e+19, 1e+20, 1e+21], "seebeck_coefficient_microvolt_per_K": {"300 K": [-24, 216, 357, 184], "600 K": [-8, 30, 284, 252], "900 K": [1, 16, 163, 276]}, "seebeck_coefficient_with_scattering_by_density_of_states_microvolt_per_K": {"300 K": [-124, -174, -208, 107], "600 K": [-78, -86, -137, -117], "900 K": [-65, -68, -93, -153]}, "conductivity_over_relaxation_time_1e18_per_ohm_m_s": {"300 K": [0.63, 0.58, 2.9, 29], "600 K": [3.3, 3.1, 4.2, 29], "900 K": [7.0, 6.9, 7.1, 30]}, "undoped_seebeck_coefficient_microvolt_per_K": {"300 K": -47, "600 K": -11, "900 K": -1}, "undoped_seebeck_coefficient_with_scattering_by_density_of_states_microvolt_per_K": {"300 K": -117, "600 K": -77, "900 K": -64}, "undoped_conductivity_over_relaxation_time_1e18_per_ohm_m_s": {"300 K": 0.67, "600 K": 3.3, "900 K": 7.1}, "undoped_carriers_of_each_sign_per_cm3": {"300 K": 3.1e+18, "600 K": 1.7e+19, "900 K": 4e+19}, "fermi_level_below_the_valence_band_top_eV": {"300 K": [-0.11, -0.08, -0.03, 0.05], "600 K": [-0.21, -0.2, -0.12, 0.0], "900 K": [-0.31, -0.3, -0.23, -0.05]}, "conductivity_mass_in_electron_masses": {"300 K": [0.98, 0.97, 0.97, 0.96], "600 K": [0.96, 0.96, 0.96, 0.96], "900 K": [0.98, 0.98, 0.98, 0.98]}, "seebeck_mass_in_electron_masses": {"300 K": [7.9, 7.9, 8.0, 8.4], "600 K": [7.7, 7.7, 7.7, 7.6], "900 K": [6.9, 6.9, 6.9, 6.8]}, "highest_power_factor_over_relaxation_time_1e10_W_per_m_K2_s": {"300 K": 100, "600 K": 190, "900 K": 230}, "doping_at_that_power_factor_per_cm3": {"300 K": 1e+21, "600 K": 1e+21, "900 K": 1e+21}, "seebeck_coefficient_at_that_power_factor_microvolt_per_K": {"300 K": 184, "600 K": 252, "900 K": 276}, "gap_of_these_bands_eV": 0.08}, "ground_state": {"method": "r²SCAN", "program": "dft", "energy_above_hull_meV_per_atom": 0, "magnetic_order": "none"}, "notes_on_the_results": {"notes": ["The undoped crystal's own electrons and holes change the coefficient by 10 μV/K or more up to 10¹⁹ per cm³ at 300 K, up to 10²⁰ at 600 K and up to 10²¹ at 900 K, and the second set's often at heavier doping and lower temperature too. Those values, of which some even have their sign reversed, hang on the gap, and on giving electrons and holes the same relaxation time. r²SCAN usually makes a gap too narrow. HSE06 gives these bands a gap of 0.88 eV.", "The bands have a gap of 0.08 eV, against a gap of 0.10 eV without spin–orbit coupling. A narrow gap or an overlap can change much with the method, and these results with it.", "Within 0.3 eV of their top, the valence bands have maxima at L (4 valleys) and at L (4 valleys, 0.03 eV lower). Valleys with a barrier of under 15 meV between them count as one.", "The highest power factor is sought among the dopings of 10¹⁷ to 10²¹ per cm³ that give the coefficient the carriers' own sign, and leave the Fermi level within 0.5 eV of the gap. At 300, 600 and 900 K it is still rising at one of those limits.", "The remaining notes are on the crystal's structure and ground state.", "Learned potentials relaxed some other structures of this formula and put them higher, and DFT didn't calculate them, so one may still be lower."]}, "run_times": {"this_property": ["r²SCAN+SOC single point with band energies, 4 runs (2 atoms, 2,000 k-points): from 8 s (bands at 7 k-points) to 15 s (bands at 130 k-points) on 4 vCPUs (AMD EPYC), summing to 47 s.", "BoltzTraP2, band interpolation and Boltzmann transport (2 atoms, 3 bands, 295 irreducible k-points): 34 s on 4 vCPUs (Intel Xeon).", "BoltzTraP2, band interpolation and search for valleys (2 atoms, 3 bands, 295 irreducible k-points): 39 s on 4 vCPUs (Intel Xeon).", "Together these used 8.0 vCPU-minutes."]}}